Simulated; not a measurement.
{"formula": "LaAsO3", "space_group": "P2_1/c", "property": "electric field gradients and quadrupole couplings", "method": {"name": "r²SCAN", "program": "dft", "known_error": "In our tests on 74 crystals, 83 quadrupole couplings of various elements lay typically 10% from the measured ones, and within 25% four times in five, though small ones can be far off."}, "notes": ["The gradients are for atoms at rest. Vzz is the tensor's principal value of largest size. A coupling is the size of eQVzz/h, for the isotope's tabulated quadrupole moment Q (Stone, IAEA, INDC(NDS)-0833, 2021). A site's number counts its element's sites in the structure's order.", "The remaining notes are on the crystal's structure and ground state.", "The gap in r²SCAN is typically 20 to 30% too narrow, by our tests."], "values": {"sites": {"La": {"Vzz_1e21_V_per_m2": -14.1, "asymmetry": 0.2, "isotope": "139La", "quadrupole_coupling_size_MHz": 70.2, "highest_NQR_line_MHz": 15.0}, "As": {"Vzz_1e21_V_per_m2": -26.5, "asymmetry": 0.2, "Vzz_axis": "at 59° to its shortest bond (to O)", "isotope": "75As", "quadrupole_coupling_size_MHz": 199, "highest_NQR_line_MHz": 100}, "O1": {"Vzz_1e21_V_per_m2": 8.66, "asymmetry": 0.18, "isotope": "17O", "quadrupole_coupling_size_MHz": 5.36, "highest_NQR_line_MHz": 1.6}, "O2": {"Vzz_1e21_V_per_m2": 9.51, "asymmetry": 0.32, "isotope": "17O", "quadrupole_coupling_size_MHz": 5.88, "highest_NQR_line_MHz": 1.73}, "O3": {"Vzz_1e21_V_per_m2": 8.43, "asymmetry": 0.18, "isotope": "17O", "quadrupole_coupling_size_MHz": 5.22, "highest_NQR_line_MHz": 1.56}}}, "structure": {"cell": {"a": 6.48, "b": 7.035, "c": 8.512, "beta": 128.62}, "sites": [["La", "4e", 0.1473, 0.1443, 0.3708], ["As", "4e", 0.3687, 0.6701, 0.6146], ["O", "4e", 0.086, 0.6762, 0.9774], ["O", "4e", 0.2104, 0.0192, 0.9439], ["O", "4e", 0.3728, 0.6039, 0.816]], "relaxed_in": "r²SCAN", "starting_structure": "a calculated one from the Alexandria database"}, "ground_state": {"method": "r²SCAN", "program": "dft", "energy_above_hull_meV_per_atom": 0, "magnetic_order": "none"}, "notes_on_the_results": {"notes": ["By Löwdin's projections, As's p orbital along the axis of Vzz holds 1.03 electrons, and the two across it 0.61 each on average. These counts move charge from anions to cations, so they compare only between sites with like neighbours, and to about 0.03 electron. In our tests such counts followed large changes of a gradient, but not always those of about 10%."]}, "run_times": {"this_property": ["r²SCAN single point with electric field gradients (20 atoms, 126 k-points): 13 s on 16 vCPUs (AMD EPYC).", "r²SCAN single point (20 atoms, 126 k-points): 16 s on 16 vCPUs (AMD EPYC).", "Together these used 7.7 vCPU-minutes."]}}